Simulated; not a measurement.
{"property": "adsorption energy", "adsorbate": "SiMe3(OMe)", "adsorbate_name": "methoxytrimethylsilane", "adsorbate_formula": "C4H12OSi", "surface": "bare Mo(110)", "series": ["Adsorption of trimethylsilyl compounds, Me3SiX, on bare Mo(110), changing the group X", "Adsorption of SiMe3(OMe) on the close-packed faces of bare metals, changing the metal", "Adsorption of SiMe3(OMe) on the metals, nitrides and oxides that meet in selective deposition, changing the surface"], "definition": "The energy of the slab with one adsorbate, less those of the relaxed clean slab and the free adsorbate, so that a negative one means binding. It has no zero-point, thermal or spin–orbit term.", "method": "Plane-wave PAW DFT, with a dipole correction and Gaussian smearing of 0.2 eV, extrapolated to none. r²SCAN+rVV10 relaxed the slabs at a cutoff of 570 eV with a Γ-centred 3×3 mesh. rev-vdW-DF2 and vdW-DF2 each relaxed the lowest structure and its references again, with no search of its own (so a looser form may be lower in it) and with the slab scaled to its own lattice, at 510 eV (570 for vdW-DF2). The free adsorbate is in a box, at Γ with 0.01 eV of smearing, relaxed from a conformer that the learned potential OrbMol chose. The DFT code's cutoffs are the middle of a smooth edge, and its single points have its search for lower electronic states. The slab's runs have no spin.", "slab": "The slab was cut from the bulk crystal, with 4 atomic layers. The lowest 2 are held at the bulk's places. Its cell has 64 Mo, and one adsorbate on one side, which is 0.89 per nm².", "search": "The learned potential PET-MAD with D3 and another learned potential proposed poses from 240 starts and 48 further moves. DFT took a few steps in 10 trials, and went on to relax 5. The search was for the whole molecule, and didn't look for its reactions, whose products may lie much lower. Starts were put in contact, so a barrier may lie between the gas and a structure here.", "known_errors": "Against 16 measured energies of NH₃ and small organic molecules on Cu, Ag, Au and Pt, r²SCAN+rVV10 failed our check. It missed them by 0.22 eV on average (31% of their mean), always binding too strongly, and changes between like cases by 0.22 eV (42%). The other methods' errors in the energies were 11% in rev-vdW-DF2, 34% in vdW-DF2 and 55% in RPBE (4 cases). None of those adsorbates had Si. Against the RPA on its own structures, on Cu, Ru, Mo and TiN, r²SCAN+rVV10 bound molecules more strongly by 0.42 eV on average (44%, in 38 cases), and atoms and radicals by 0.45 eV (12%, in 17). rev-vdW-DF2 did so by 21% and 13%. In 70 random cases, two searches that were at least as thorough as this one differed by over 0.05 eV in five (by up to 1.2 eV, or about 50%), and in a sixth only one of them found a minimum with the molecule whole. So a lower structure is missed in a few per cent or more. In 25 cases, 1.3 to 2 times the area moved the energy by 0.02 eV on average (1%), and 0.19 at most. On ten metallic faces two more held layers moved CO's and O's energies by 0.06 eV on average (2%), and by 0.13 at most.", "adsorption_energy_eV": {"r²SCAN+rVV10": -1.05, "rev-vdW-DF2": -0.85, "vdW-DF2": -0.54}, "agreement": "The 3 functionals agree on the sign. They span 0.51 eV, or 49% of r²SCAN+rVV10's value.", "log10_of_the_desorption_rate_per_s": {"about": "Only an estimate, which takes the binding energy for the barrier. Its prefactor of 1e16 per second is assumed, and could be off by two or three powers of ten. Each 0.1 eV of error in the energy is about another, and r²SCAN+rVV10 mostly binds too strongly, so the true rate is probably higher, and may lie outside the range. A reaction may come first.", "150 °C": {"r²SCAN+rVV10": 3, "range_over_the_functionals": [3, 10]}, "300 °C": {"r²SCAN+rVV10": 7, "range_over_the_functionals": [7, 11]}}, "in_r²SCAN+rVV10": {"geometry": {"about": "A bond here is a distance within 0.4 Å of the sum of two covalent radii, or 0.3 Å with H.", "binding": "Its O is bonded to 1 Mo of the surface.", "bonds_to_the_surface": {"adsorbate O (which had bonds to 1 C and 1 Si) to surface Mo": {"ang": [2.33], "bond_index_ICOBI": [0.22]}}, "height_of_its_lowest_O_over_the_outermost_Mo_ang": 2.41, "its_most_changed_bonds_free_and_adsorbed_ang": {"Si–O": [[1.653, 1.707]], "C–O": [[1.413, 1.436]], "C–H": [[1.092, 1.111], [1.09, 1.106], [1.092, 1.101], [1.096, 1.092]]}, "angles_free_and_adsorbed_deg": {"at its bonded O": [[122.8], [115.6]]}, "largest_move_in_the_slab_but_for_H_ang": {"Mo": 0.11}, "shortest_distance_to_its_periodic_images_ang": 5.45}, "parts_of_the_energy_eV": {"straining_the_slab": 0.1, "straining_the_adsorbate": 0.15, "between_its_periodic_images_without_the_slab": 0.0, "joining_the_two_in_those_shapes": -1.3}, "rVV10's_term_within_the_whole_eV": -0.56, "bader_charges_e": {"net_on_the_adsorbate's_atoms": -0.11, "at_its_closest_bonds_before_and_after": {"adsorbate O (which had bonds to 1 C and 1 Si)": [-1.42, -1.41], "surface Mo": [-0.06, 0.17]}}, "dipole_of_the_free_adsorbate_debye": 0.98, "work_function_clean_and_covered_eV": [4.74, 3.44], "d_band_centre_of_the_clean_site_from_the_fermi_level_eV": {"Mo": -0.22}, "other_relaxed_structures": [{"binding": "Its H is near enough to the surface's Mo for a long or partial bond.", "closest_bonds": ["adsorbate H (which had bonds to 1 C) to surface Mo, 2.33 Å"], "energy_from_the_same_zero_eV": -0.69}], "structure": {"about": "In Å, from the slab's nearest atom, with z along the outward normal.", "cell_ang": [[10.891, 0.0, 0.0], [-3.63, 10.268, 0.0], [0.0, 0.0, 28.0]], "adsorbate": ["Si 1.87 -0.40 3.58", "C 2.14 0.77 5.01", "H 1.31 0.68 5.71", "H 2.16 1.80 4.66", "H 3.06 0.58 5.57", "C 0.19 -0.08 2.86", "H -0.10 -0.88 2.14", "H -0.60 -0.10 3.63", "H 0.15 0.91 2.39", "C 2.11 -2.18 4.05", "H 1.42 -2.47 4.84", "H 3.13 -2.37 4.41", "H 1.94 -2.83 3.19", "C 4.35 0.19 2.83", "O 3.01 -0.01 2.37", "H 4.62 1.24 2.73", "H 5.03 -0.45 2.24", "H 4.47 -0.12 3.87"], "nearest_atoms_of_the_slab": ["Mo 0.00 0.00 0.00", "Mo 2.74 0.02 0.06", "Mo 5.48 0.00 -0.05", "Mo 0.92 -2.59 -0.07", "Mo 4.56 2.61 -0.06", "Mo -0.90 2.59 -0.06", "Mo -1.82 -2.57 -0.05", "Mo 6.37 -2.57 -0.04", "Mo 1.84 2.59 -0.06", "Mo 3.64 -2.58 -0.07", "Mo -2.72 0.01 -0.06"]}}, "as_the_other_functionals_relaxed_it": {"rev-vdW-DF2": {"lattice_longer_by_percent": 0.1, "bond_from_its_O_to_Mo_ang": 2.34}, "vdW-DF2": {"lattice_longer_by_percent": 2.7, "binding": "Its O is near enough to the surface's Mo for a long or partial bond.", "distance_from_its_O_to_Mo_ang": 2.61}}, "orbital_levels_from_the_vacuum_eV": {"about": "An empty level within 1.2 eV of the vacuum is left out.", "r²SCAN+rVV10": {"free_adsorbate": {"highest_filled": -6.44}}}, "runs_below": "They are those on the slab with its adsorbate, and any that ran out of memory. The references' had like inputs, and are left out with their warnings. The first steps were stopped after six on purpose, which the DFT code can call a failure.", "run_times": ["relaxations with a learned potential, and not DFT (82 atoms): 28 s on one shared H100.", "search for poses with the learned potential PET-MAD-S 1.6.0 and D3 (82 atoms): 1,190 s on 16 vCPUs (AMD EPYC).", "r²SCAN+rVV10 first steps from several poses in the DFT code, 3 runs (82 atoms): 1,346 to 2,694 s each on 8 vCPUs (AMD EPYC).", "r²SCAN+rVV10 relaxation, 4 runs (82 atoms): 182 to 1,112 s each on 8 vCPUs (AMD EPYC).", "run in the DFT code that needed more memory, 2 runs: 310 to 428 s each on 8 vCPUs (AMD EPYC).", "r²SCAN+rVV10 single point (82 atoms): 429 s on 16 vCPUs (AMD EPYC).", "r²SCAN+rVV10 single point, 3 runs (82 atoms): 415 to 484 s each on 8 vCPUs (AMD EPYC).", "rev-vdW-DF2 relaxation (82 atoms): 364 s on 8 vCPUs (AMD EPYC).", "rev-vdW-DF2 single point (82 atoms): 125 s on 8 vCPUs (AMD EPYC).", "vdW-DF2 relaxation (82 atoms): 1,088 s on 8 vCPUs (AMD EPYC).", "vdW-DF2 single point (82 atoms): 78 s on 16 vCPUs (AMD EPYC)."]}